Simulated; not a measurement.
{"formula": "Ba3MgRu2O9", "space_group": "P6_3/mmc", "property": "electric field gradients and quadrupole couplings", "method": {"name": "r²SCAN", "program": "dft", "known_error": "In our tests on 74 crystals, none a known magnet or with a U, 83 quadrupole couplings lay typically 10% from the measured ones, but small ones can be far off, and in four salts with nearly degenerate d orbitals Fe's Mössbauer splittings were mostly 1.6 to 3 times too large."}, "notes": ["The gradients are for atoms at rest. Vzz is the tensor's principal value of largest size. A coupling is the size of eQVzz/h, for the isotope's tabulated quadrupole moment Q (Stone, IAEA, INDC(NDS)-0833, 2021). A site's number counts its element's sites in the structure's order.", "The gradients are those of the magnetic state, whose order, uneven filling of the orbitals or slight distortion can give a site a gradient or an asymmetry that the structure's symmetry forbids. Where it makes a site's atoms differ, the largest is given. An NQR line leaves out the hyperfine field of that order, which would split it.", "The remaining notes are on the crystal's structure and ground state.", "r²SCAN can choose the wrong magnetic order, or give one to a crystal that really has none."], "caution": "The crystal's structure or ground state is in some doubt; see the notes after the results.", "structure": {"cell": {"a": 5.773, "c": 14.167}, "sites": [["Ba", "2b", 0, 0, 0.25], ["Ba", "4f", "1/3", "2/3", 0.0904], ["Mg", "2a", 0, 0, 0], ["Ru", "4f", "1/3", "2/3", 0.6536], ["O", "6h", 0.5165, 0.033, 0.25], ["O", "12k", 0.1717, 0.3434, 0.5833]], "relaxed_in": "r²SCAN", "starting_structure": "a calculated one from the Materials Project"}, "values": {"sites": {"Ba1": {"Vzz_1e21_V_per_m2": 1.53, "asymmetry": 0.0, "isotope": "137Ba", "quadrupole_coupling_size_MHz": 8.72, "highest_NQR_line_MHz": 4.36}, "Ba2": {"Vzz_1e21_V_per_m2": 3.08, "asymmetry": 0.0, "isotope": "137Ba", "quadrupole_coupling_size_MHz": 17.6, "highest_NQR_line_MHz": 8.79}, "Mg": {"Vzz_1e21_V_per_m2": 0.27, "asymmetry": 0.0, "Vzz_axis": "along c", "isotope": "25Mg", "quadrupole_coupling_size_MHz": 1.32, "highest_NQR_line_MHz": 0.395}, "Ru": {"Vzz_1e21_V_per_m2": -0.76, "asymmetry": 0.0, "isotope": "101Ru", "quadrupole_coupling_size_MHz": 8.47, "highest_NQR_line_MHz": 2.54}, "O1": {"Vzz_1e21_V_per_m2": -6.42, "asymmetry": 0.16, "isotope": "17O", "quadrupole_coupling_size_MHz": 3.97, "highest_NQR_line_MHz": 1.19}, "O2": {"Vzz_1e21_V_per_m2": 6.24, "asymmetry": 0.07, "isotope": "17O", "quadrupole_coupling_size_MHz": 3.86, "highest_NQR_line_MHz": 1.16}}}, "ground_state": {"method": "r²SCAN", "program": "dft", "energy_above_hull_meV_per_atom": 0, "magnetic_order": "antiferromagnetic"}, "notes_on_the_results": {"notes": ["The remaining notes are on the crystal's structure and ground state.", "Against the structure on which the magnetic orders were first compared, the lowest one's relaxation strains the crystal by up to 1.8% and shifts atoms by up to 0.11 Å.", "Without a U, the gap in r²SCAN of a compound with moments on an open d shell can be several times too narrow.", "The ground state leaves out spin–orbit coupling, which is strong on Ru, and can change or remove the moments, and with them the order and any gap."]}, "run_times": {"this_property": ["r²SCAN single point with electric field gradients (30 atoms, 147 k-points, spin-polarised): 33 s on 16 vCPUs (AMD EPYC)."]}}